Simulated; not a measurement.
{"material": "amorphous SiO₂/largely crystalline HfO₂ with an oxide layer of 50% Ba and 50% Tl, at 10.9×10¹⁴ cations/cm²", "family": "thinner and thicker dipole layers between amorphous silica and largely crystalline hafnia", "design": {"dopant": "Tl", "codopant": "Ba", "share": 50, "cations": 12}, "added_cations_1e14_per_cm2": {"Ba": 5.44, "Tl": 5.44}, "method": "Learned potentials made this structure. NEP89 quenched the two films, and PET-MAD relaxed them, and then, with every mass set to 25 u, melted the middle of the stack at 5000 K, held it at 3200 K for 4.5 ps, cooled it to 1400 K in 9 ps and then to 100 K, and relaxed it. r²SCAN at 500 eV (PAW, Γ point, dipole correction) then relaxed it for up to 12 steps, towards 0.12 eV/Å. Atoms tagged 0 stayed where the potentials put them, and those tagged 2 moved as one body. The undoped stacks' and crystalline oxides' values were calculated beforehand in the DFT code, with the same PAW files. A threshold shift is the vacuum step of a blank, which is the same stack with a layer of HfO₂, less this stack's. The blank's layer has as many cations as this one. What HSE06 adds to the blank is taken from a blank with eight. No cell was tested for whether bonds still join the silica to the hafnia.", "check_against_measurements": "At this dose the method failed its check. With La, Al and Y, mean shifts from the blank were 0.37 V off, where predicting no shift gives 0.29, though the three came out in the measured order. From the stack with no layer, which wasn't the check's zero, they were 0.20 V off. The measured values were interpolated or scaled from other doses, and the other elements and quantities are unchecked at this one. No measured shift was compared for Ba. No measured shift was compared for Tl.", "limits": "There is no silicon channel, gate metal or fixed charge, and the layer was put at the interface by hand. The potentials have no explicit long-range electrostatics. PET-MAD's energies favour large dipoles more than r²SCAN's do, so it probably exaggerates differences between layers. The slab's free faces can set its gap. The melt's height is fixed by an assumed volume for each oxide, which the added thickness mostly repeats.", "note": "This is one small glass. Its step scatters from glass to glass by 0.6 to 1.2 V, depending on the layer, so only the mean of many is a prediction. A state's shares are as the DFT code divides it among the atoms, and another division would give other shares.", "zero_of_the_shifts": "The blank only adds HfO₂ to HfO₂, which should shift nothing, yet its vacuum step lies 0.41 ± 0.05 V from that of the stack with no layer, for an unknown cause. So the zero of these shifts is unsure by about that much, and those from the blank were mostly more negative than the measured ones.", "threshold_shift_of_all_cells_V": {"mean": -1.543, "standard_error": 0.081, "cells": 124, "mean_from_the_stack_with_no_layer": -1.138}, "r2SCAN": {"vacuum_step_hafnia_less_silica_eV": -0.285, "slab_gap_eV": 2.349, "highest_filled_state_shares": {"O": 0.77, "Si": 0.0, "Hf": 0.01, "Tl": 0.17, "Ba": 0.04}, "lowest_empty_state_shares": {"O": 0.26, "Si": 0.0, "Hf": 0.06, "Tl": 0.63, "Ba": 0.04}, "threshold_shift_V": -1.168, "largest_force_left_eV_per_angstrom": 0.091, "dopants": {"Ba": {"effective_coordination_number": 5.16, "oxygen_bond_angstrom": 2.683, "share_of_its_oxygens_on_Si": 0.58, "share_of_its_oxygens_on_Hf": 0.38}, "Tl": {"effective_coordination_number": 2.83, "oxygen_bond_angstrom": 2.501, "share_of_its_oxygens_on_Si": 0.47, "share_of_its_oxygens_on_Hf": 0.47}}, "Si_O_Si_bridges": 44, "oxygens_on_one_Si": 8, "O_O_bonds": 0}, "structure_from_the_learned_potentials": {"cell_angstrom": [10.5, 10.5, 31.0], "elements": "O Si O Si O O Si Si O Si O Si O O O O Si O O O O Si Si O O O Si O O O O O Si O O O O Si O O O O Si O O Si Si Si O O O Si O O Si O O O O O O Si Si O O O O O Si Si Si Si O O O O O Hf O Hf O Hf O O O O Hf O O O Hf O O O Hf Hf O O O O O Hf O O O Hf O O O O O Hf Hf Hf Hf Hf Hf O O Hf O O O O Hf Hf O Hf O O Hf O Hf O O O O Hf Hf Hf O O O O O Tl Tl O O Tl O O Tl Ba Tl Ba O O O O Ba Ba Ba Tl Ba", "tags": "110001111000001110101000011001101010100010010100000011001001111111111100121211121111221212211211111221221222122112122122212212122222111122121211111111111111111111111", "positions_angstrom": [[3.363, 0.201, 13.316], [7.603, 4.156, 11.666], [5.775, 4.204, 5.62], [0.482, 7.724, 6.263], [7.397, 4.171, 7.629], [2.922, 3.784, 10.049], [5.738, 0.883, 9.95], [4.32, 10.22, 12.152], [6.963, 4.951, 12.956], [7.151, 4.893, 6.183], [1.87, 5.605, 8.498], [2.647, 4.184, 8.508], [4.549, 8.046, 6.521], [10.038, 4.964, 7.494], [6.563, 2.223, 9.582], [7.043, 5.033, 10.356], [6.412, 6.487, 9.93], [0.224, 9.252, 5.718], [7.588, 7.646, 9.781], [6.677, 8.81, 7.634], [7.279, 2.651, 11.982], [1.114, 0.074, 6.171], [10.056, 5.0, 5.863], [2.691, 8.866, 8.424], [0.391, 0.531, 7.539], [9.955, 6.739, 12.562], [9.748, 7.105, 14.2], [0.072, 7.45, 7.838], [1.223, 1.496, 5.39], [10.21, 6.065, 10.007], [1.313, 5.062, 11.81], [8.544, 4.627, 5.359], [3.11, 10.032, 9.501], [0.797, 4.043, 5.383], [0.586, 6.628, 14.962], [3.434, 2.932, 5.674], [6.837, 10.17, 9.948], [5.918, 7.465, 7.152], [4.088, 4.281, 7.773], [10.306, 6.548, 5.381], [5.471, 9.174, 12.636], [8.363, 1.619, 7.724], [0.286, 5.98, 8.519], [9.228, 4.353, 11.718], [2.669, 10.062, 6.224], [6.955, 5.799, 14.328], [9.507, 0.617, 8.347], [7.537, 9.067, 8.979], [5.611, 6.534, 8.444], [2.092, 7.518, 6.211], [8.942, 9.605, 8.451], [4.738, 3.371, 6.577], [9.531, 8.678, 14.221], [9.85, 1.204, 9.822], [7.131, 2.637, 8.114], [1.788, 3.089, 7.636], [3.666, 7.216, 13.112], [5.706, 2.26, 7.347], [6.842, 6.506, 6.215], [6.389, 4.914, 15.517], [4.436, 0.396, 9.062], [0.659, 1.065, 10.78], [5.164, 7.545, 12.691], [5.504, 6.935, 11.208], [1.08, 2.528, 11.348], [3.491, 9.394, 10.97], [5.149, 0.966, 11.478], [1.869, 0.495, 9.843], [2.197, 3.708, 11.498], [10.284, 5.537, 11.531], [1.808, 2.898, 5.999], [3.081, 8.616, 6.858], [0.2, 0.326, 19.921], [1.984, 9.022, 25.637], [0.163, 3.066, 19.875], [5.484, 9.019, 25.633], [7.308, 8.247, 19.995], [0.228, 6.889, 21.513], [8.99, 0.243, 21.921], [3.735, 2.622, 25.2], [2.027, 2.707, 21.566], [3.731, 1.51, 21.462], [3.886, 2.9, 19.801], [1.98, 5.46, 21.979], [3.737, 4.092, 23.809], [7.236, 4.09, 23.818], [5.489, 4.157, 20.414], [1.993, 6.578, 25.582], [2.208, 7.962, 21.298], [0.234, 4.094, 23.821], [7.234, 2.617, 25.204], [8.986, 8.006, 21.781], [8.913, 9.286, 18.105], [8.984, 6.578, 25.589], [3.718, 6.676, 21.569], [0.191, 1.695, 21.465], [3.723, 0.007, 20.011], [5.406, 9.024, 18.216], [0.336, 5.581, 20.023], [1.988, 3.77, 25.629], [7.238, 1.365, 23.618], [5.618, 9.528, 20.128], [3.742, 6.62, 23.623], [0.226, 1.368, 23.623], [8.953, 4.926, 18.125], [5.487, 5.209, 24.106], [0.232, 9.34, 23.824], [7.237, 6.618, 23.627], [8.947, 5.5, 21.827], [3.733, 9.34, 23.817], [8.982, 3.769, 25.637], [8.972, 4.291, 20.03], [1.946, 4.199, 20.099], [3.736, 7.871, 25.21], [1.823, 9.565, 20.098], [0.234, 7.873, 25.217], [8.984, 5.21, 24.113], [1.951, 0.22, 21.938], [5.485, 1.326, 25.569], [7.234, 7.87, 25.214], [3.733, 1.365, 23.618], [8.961, 2.78, 21.684], [7.236, 9.337, 23.819], [5.486, 6.576, 25.583], [8.982, 9.441, 20.2], [0.233, 2.622, 25.207], [5.494, 0.221, 21.943], [5.485, 10.454, 24.1], [0.236, 6.62, 23.632], [8.982, 9.021, 25.641], [1.983, 10.457, 24.106], [5.482, 3.768, 25.63], [7.242, 6.871, 21.506], [5.51, 5.449, 22.031], [7.669, 1.646, 14.915], [7.008, 5.603, 19.953], [1.982, 1.33, 25.574], [8.982, 10.457, 24.107], [7.275, 1.662, 21.498], [1.987, 5.21, 24.107], [5.468, 2.733, 21.814], [8.98, 1.327, 25.58], [5.275, 7.949, 21.369], [7.181, 3.077, 19.885], [7.24, 0.302, 19.975], [1.641, 1.76, 13.974], [7.111, 0.51, 17.317], [3.147, 3.447, 12.746], [0.308, 0.184, 12.062], [3.751, 9.806, 16.765], [2.005, 4.402, 18.099], [3.821, 5.462, 20.002], [2.92, 5.428, 14.561], [1.543, 8.642, 12.978], [3.499, 2.949, 17.354], [7.205, 7.06, 17.724], [6.178, 7.157, 13.923], [8.49, 6.2, 14.784], [0.16, 8.245, 19.966], [1.953, 9.156, 18.138], [8.233, 0.186, 12.99], [5.571, 2.671, 13.909], [8.883, 3.537, 16.019], [0.092, 0.148, 17.262], [0.724, 6.7, 17.714]]}, "structure_after_r2SCAN": {"cell_angstrom": [10.5, 10.5, 31.0], "elements": "O Si O Si O O Si Si O Si O Si O O O O Si O O O O Si Si O O O Si O O O O O Si O O O O Si O O O O Si O O Si Si Si O O O Si O O Si O O O O O O Si Si O O O O O Si Si Si Si O O O O O Hf O Hf O Hf O O O O Hf O O O Hf O O O Hf Hf O O O O O Hf O O O Hf O O O O O Hf Hf Hf Hf Hf Hf O O Hf O O O O Hf Hf O Hf O O Hf O Hf O O O O Hf Hf Hf O O O O O Tl Tl O O Tl O O Tl Ba Tl Ba O O O O Ba Ba Ba Tl Ba", "tags": "110001111000001110101000011001101010100010010100000011001001111111111100121211121111221212211211111221221222122112122122212212122222111122121211111111111111111111111", "positions_angstrom": [[3.334, 0.2, 13.29], [7.606, 4.103, 11.599], [5.775, 4.204, 5.62], [0.482, 7.724, 6.263], [7.397, 4.171, 7.629], [2.894, 3.766, 10.049], [5.733, 0.87, 9.945], [4.295, 10.206, 12.143], [7.024, 4.953, 12.854], [7.151, 4.893, 6.183], [1.87, 5.605, 8.498], [2.647, 4.184, 8.508], [4.549, 8.046, 6.521], [10.038, 4.964, 7.494], [6.549, 2.214, 9.568], [7.034, 5.005, 10.298], [6.418, 6.474, 9.924], [0.224, 9.252, 5.718], [7.59, 7.639, 9.766], [6.677, 8.81, 7.634], [7.254, 2.609, 11.947], [1.114, 0.074, 6.171], [10.056, 5.0, 5.863], [2.691, 8.866, 8.424], [0.391, 0.531, 7.539], [9.837, 6.667, 12.515], [9.69, 7.003, 14.153], [0.072, 7.45, 7.838], [1.223, 1.496, 5.39], [10.182, 6.063, 9.985], [1.274, 5.038, 11.781], [8.544, 4.627, 5.359], [3.112, 10.032, 9.5], [0.797, 4.043, 5.383], [0.571, 6.569, 14.852], [3.434, 2.932, 5.674], [6.841, 10.167, 9.95], [5.918, 7.465, 7.152], [4.088, 4.281, 7.773], [10.306, 6.548, 5.381], [5.456, 9.17, 12.616], [8.363, 1.619, 7.724], [0.286, 5.98, 8.519], [9.233, 4.256, 11.589], [2.669, 10.062, 6.224], [6.959, 5.741, 14.243], [9.507, 0.617, 8.347], [7.537, 9.067, 8.979], [5.611, 6.534, 8.444], [2.092, 7.518, 6.211], [8.942, 9.605, 8.451], [4.738, 3.371, 6.577], [9.424, 8.571, 14.238], [9.858, 1.212, 9.809], [7.131, 2.637, 8.114], [1.788, 3.089, 7.636], [3.707, 7.186, 13.143], [5.706, 2.26, 7.347], [6.842, 6.506, 6.215], [6.139, 4.885, 15.291], [4.446, 0.375, 9.042], [0.662, 1.028, 10.769], [5.189, 7.534, 12.68], [5.503, 6.93, 11.186], [1.087, 2.475, 11.373], [3.479, 9.378, 10.956], [5.12, 0.951, 11.457], [1.88, 0.511, 9.808], [2.174, 3.686, 11.51], [10.244, 5.486, 11.49], [1.808, 2.898, 5.999], [3.081, 8.616, 6.858], [-1.077, -0.21, 19.608], [0.684, 8.488, 25.322], [-1.18, 2.526, 19.526], [4.184, 8.486, 25.318], [6.019, 7.749, 19.7], [-1.051, 6.367, 21.214], [7.675, -0.291, 21.586], [2.435, 2.089, 24.885], [0.704, 2.164, 21.225], [2.435, 0.972, 21.156], [2.587, 2.368, 19.511], [0.711, 4.904, 21.67], [2.437, 3.558, 23.494], [5.936, 3.557, 23.503], [4.191, 3.626, 20.127], [0.693, 6.045, 25.267], [0.902, 7.424, 21.013], [-1.066, 3.561, 23.506], [5.934, 2.084, 24.889], [7.701, 7.481, 21.455], [7.657, 8.751, 17.753], [7.684, 6.044, 25.274], [2.413, 6.132, 21.254], [-1.122, 1.148, 21.146], [2.435, -0.512, 19.706], [4.088, 8.442, 17.912], [-0.903, 5.052, 19.74], [0.688, 3.237, 25.314], [5.938, 0.832, 23.303], [4.326, 8.999, 19.804], [2.442, 6.087, 23.308], [-1.074, 0.835, 23.308], [7.725, 4.474, 17.932], [4.187, 4.676, 23.791], [-1.068, 8.807, 23.509], [5.937, 6.085, 23.312], [7.658, 4.985, 21.534], [2.433, 8.806, 23.502], [7.682, 3.236, 25.322], [7.649, 3.781, 19.798], [0.634, 3.636, 19.783], [2.436, 7.338, 24.895], [0.538, 9.035, 19.816], [-1.066, 7.34, 24.902], [7.684, 4.677, 23.798], [0.662, -0.31, 21.633], [4.185, 0.793, 25.254], [5.934, 7.337, 24.899], [2.433, 0.832, 23.303], [7.66, 2.245, 21.396], [5.936, 8.804, 23.504], [4.186, 6.042, 25.268], [7.705, 8.92, 19.87], [-1.067, 2.089, 24.892], [4.221, -0.31, 21.614], [4.185, 9.92, 23.785], [-1.064, 6.087, 23.317], [7.682, 8.488, 25.326], [0.683, 9.924, 23.791], [4.182, 3.235, 25.315], [5.935, 6.375, 21.208], [4.186, 4.92, 21.715], [7.434, 1.396, 14.882], [5.711, 5.08, 19.682], [0.682, 0.797, 25.259], [7.682, 9.924, 23.792], [5.969, 1.117, 21.178], [0.687, 4.677, 23.792], [4.167, 2.202, 21.516], [7.68, 0.794, 25.266], [3.966, 7.414, 21.035], [5.882, 2.56, 19.601], [5.939, -0.201, 19.592], [1.529, 1.67, 13.96], [5.977, -0.123, 16.927], [3.104, 3.448, 12.775], [0.306, 0.085, 12.002], [2.496, 9.202, 16.511], [0.635, 3.725, 17.731], [2.502, 4.931, 19.649], [2.881, 5.425, 14.645], [1.541, 8.56, 12.992], [2.489, 2.597, 17.111], [5.971, 6.479, 17.45], [6.288, 7.166, 13.837], [8.482, 6.054, 14.807], [-1.126, 7.718, 19.651], [0.785, 8.527, 17.905], [8.171, 0.089, 12.939], [5.498, 2.655, 13.862], [8.742, 2.975, 16.318], [-1.072, -0.539, 16.743], [-0.472, 6.276, 17.486]]}, "run_times": ["melt and quench of 2 cells with the learned potential PET-MAD, 64 runs (165 atoms): 3,746 to 5,618 s each on 4 vCPUs (AMD EPYC).", "r²SCAN relaxation, 124 runs (165 atoms): 135 to 843 s each on 16 vCPUs (AMD EPYC, Intel Xeon).", "HSE06 single point, 4 runs (165 atoms): 507 to 550 s each on 16 vCPUs (AMD EPYC)."]}